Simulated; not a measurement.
{"formula": "Ti3Ga", "space_group": "P6_3/mmc", "property": "electron–phonon coupling and superconductivity", "method": {"name": "Harmonic phonons and their coupling to the electrons by linear response in r²SCAN, without spin–orbit coupling, and then the isotropic Eliashberg equations, with an assumed μ* of 0.13, the conventional value (arXiv:cond-mat/9604124), which we take at the phonons' root mean square energy", "program": "dft", "known_error": "In our tests on 39 superconductors it gave 0.3 to 5.5 times the measured transition temperature, and typically 1.3 times, on 20 its λ was typically 1.5 times the value inferred from experiment, and a few metals that hardly superconduct, or don't, got transitions of up to 12 K."}, "notes": ["The mesh of phonons stands for a supercell 11 Å wide. The electrons' smearing of 0.4 eV, with which the phonons were calculated, can hide a weak charge-density wave. For the sums over the Fermi surface, the phonons and their coupling were interpolated onto a much denser mesh.", "A transition temperature of zero means that none was found down to 0.1 K."], "caution": "Some of these results are doubtful; see the notes after them.", "values": {"electron_phonon_coupling_lambda": 0.27, "lambda_by_the_element_that_moves": {"Ti": 0.21, "Ga": 0.06}, "three_lowest_branches_share_of_lambda_percent": 17, "most_strongly_coupled_share_of_the_zone_that_gives_half_of_lambda_percent": 22, "superconducting_temperature_K": 0.0, "superconducting_temperature_at_other_mu_star_K": {"0.10": 0, "0.16": 0}, "superconducting_temperature_anisotropic_K": 0.0, "sommerfeld_coefficient_with_phonon_enhancement_mJ_per_K2_per_mol_of_formula_units": 6.5, "states_of_both_spins_at_fermi_level_per_eV_per_atom": 0.54, "plasma_energy_eV": 2.5, "root_mean_square_fermi_speed_1e6_m_per_s": 0.27, "coupling_weighted_logarithmic_mean_phonon_energy_meV": 22, "coupling_weighted_root_mean_square_phonon_energy_meV": 25, "lambda_times_mean_square_phonon_energy_meV2": 170, "phonon_energy_below_which_half_of_lambda_lies_meV": 25, "highest_phonon_energy_meV": 37}, "structure": {"cell": {"a": 5.683, "c": 4.62}, "sites": [["Ti", "6h", 0.8293, 0.6586, 0.25], ["Ga", "2c", "1/3", "2/3", 0.25]], "relaxed_in": "r²SCAN", "starting_structure": "a measured one from the Crystallography Open Database"}, "ground_state": {"method": "r²SCAN", "program": "dft", "energy_above_hull_meV_per_atom": 0, "magnetic_order": "none"}, "notes_on_the_results": {"notes": ["The density of states is averaged over much less than 0.1 eV, and a mean over that range differs from it.", "With an eighth of the points on the mesh for the Fermi surface, λ comes out 2% lower. The full mesh's density of states is within 3% of the converged one. The phonons' own mesh wasn't refined. At q = (0, 0, 0.5) and q = (0.5, 0, 0.5) in the reciprocal axes of the cell that is given, where a distortion would double the primitive cell, the phonons are merely interpolated, so an instability there could be missed."]}, "run_times": {"this_property": ["r²SCAN single point, 2 runs (8 atoms): 5 s (80 k-points) and 15 s (891 k-points) on 4 vCPUs (Intel Xeon).", "r²SCAN relaxation (8 atoms, 392 k-points, 3 steps): 15 s on 4 vCPUs (Intel Xeon).", "r²SCAN DFPT electron–phonon coupling with its ground state, Boltzmann resistivity and Eliashberg equations (8 atoms, 324 k-points, 12-point q-mesh, 6,144-point fine k- and q-mesh): 9.3 min on 60 vCPUs (Intel Xeon).", "Together these used 9.3 vCPU-hours."]}}